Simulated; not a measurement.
{"formula": "C30H24N4O2", "space_group": "P1", "property": "relaxed structure and formation energy", "method": {"name": "r²SCAN+rVV10", "program": "dft", "known_error": "On molecular and organic crystals with hydrogen in our tests, none with a Hubbard U, it put 14 formation energies 0.1 eV per atom below their measured enthalpies, and made volumes 5% too small, on average. Its competing phases and elements may have used any of our builds. Put on one zero, their energies agreed within 0.13 meV per atom in nine of ten, but about one magnetic run in fifty ended in another state."}, "notes": ["The hull is built from a list of measured and predicted phases of these elements, in the same method. Most of those were relaxed by a learned potential and then loosely by DFT, which in a few left the potential's cell as it was.", "The formation energy leaves out zero-point energy, which matters with so much hydrogen, and in our tests those of compounds rich in N–H bonds lay 0.06 to 0.19 eV per atom below their measured enthalpies.", "The cohesive energy is relative to free atoms, and not to free molecules.", "An organic compound can lie far above the hull and still keep, since its bonds change only over high barriers.", "The groups are judged by their atoms' distances, and leave out bonds to metals.", "A label such as C1 counts that element's sites, in the structure's order.", "The formation energy is relative to graphite, H₂ molecules, O₂ molecules and N₂ molecules.", "Our list of phases has no other structure of this formula, so none was compared.", "In a crystal of molecules, the gap in r²SCAN+rVV10 was typically 35 to 45% narrower than by G₀W₀ in our tests."], "structure": {"cell": {"a": 7.937, "b": 8.89, "c": 9.45, "alpha": 107.28, "beta": 113.2, "gamma": 95.66}, "sites": [["C", "1a", 0, 0, 0], ["C", "1a", 0.0028, 0.1871, 0.2402], ["C", "1a", 0.1255, 0.4919, 1.006], ["C", "1a", 0.155, 0.5486, 0.17], ["C", "1a", 0.1793, 0.1395, 0.2959], ["C", "1a", 0.1824, 0.027, 0.1534], ["C", "1a", 0.2371, 0.3977, 0.9579], ["C", "1a", 0.2949, 0.5067, 0.2856], ["C", "1a", 0.337, 0.9652, 0.1586], ["C", "1a", 0.3455, 0.864, 0.0056], ["C", "1a", 0.3781, 0.3571, 0.0753], ["C", "1a", 0.4048, 0.4095, 0.2388], ["C", "1a", 0.526, 0.975, 0.6854], ["C", "1a", 0.5578, 0.0937, 0.8473], ["C", "1a", 0.642, 0.7839, 0.2842], ["C", "1a", 0.6493, 0.9481, 0.3529], ["C", "1a", 0.6591, 0.5062, 0.7361], ["C", "1a", 0.6694, 0.25, 0.1175], ["C", "1a", 0.6785, 0.5952, 0.8928], ["C", "1a", 0.7177, 0.1404, 0.0041], ["C", "1a", 0.7543, 0.5765, 0.6665], ["C", "1a", 0.8056, 0.7293, 0.3373], ["C", "1a", 0.7912, 0.753, 0.9781], ["C", "1a", 0.8196, 0.0551, 0.4792], ["C", "1a", 0.8646, 0.7355, 0.7513], ["C", "1a", 0.8836, 0.8251, 0.9074], ["C", "1a", 0.8954, 0.109, 0.0716], ["C", "1a", 0.9434, 0.2993, 0.3394], ["C", "1a", 0.9765, 0.8368, 0.4582], ["C", "1a", 0.9827, -0.0002, 0.5306], ["H", "1a", 0.0295, 0.0437, 0.9127], ["H", "1a", 0.0157, 0.5223, 0.9144], ["H", "1a", 0.1034, 0.7929, 0.4991], ["H", "1a", 0.0687, 0.6242, 0.206], ["H", "1a", 0.1151, 0.083, 0.6275], ["H", "1a", 0.1753, 0.3343, 0.5198], ["H", "1a", 0.2163, 0.3558, 0.831], ["H", "1a", 0.2778, 0.736, 0.9663], ["H", "1a", 0.2704, 0.9048, 0.9052], ["H", "1a", 0.3188, 0.5476, 0.4136], ["H", "1a", 0.4037, 0.9858, 0.5859], ["H", "1a", 0.4911, 0.873, 0.0239], ["H", "1a", 0.474, 0.0936, 0.4014], ["H", "1a", 0.5102, 0.3739, 0.3277], ["H", "1a", 0.5028, 0.8508, 0.6834], ["H", "1a", 0.5086, 0.699, 0.1931], ["H", "1a", 0.571, 0.3832, 0.6696], ["H", "1a", 0.606, 0.5412, 0.9489], ["H", "1a", 0.6496, 0.9946, 0.6628], ["H", "1a", 0.7458, 0.5086, 0.5467], ["H", "1a", 0.798, 0.6011, 0.2864], ["H", "1a", 0.8232, 0.1819, 0.5347], ["H", "1a", 0.8075, 0.8213, 0.1007], ["H", "1a", 0.9347, 0.7902, 0.6944], ["O", "1a", 0.0611, 0.3776, 0.5], ["O", "1a", 0.3039, 0.1966, 0.4448], ["N", "1a", 0.4256, 0.167, 0.8617], ["N", "1a", 0.4878, 0.0091, 0.3081], ["N", "1a", 0.4913, 0.2615, 0.0262], ["N", "1a", 0.7757, 0.3307, 0.2805]], "relaxed_in": "r²SCAN+rVV10", "before_relaxation": {"source": "a measured one from the Crystallography Open Database", "space_group": "P1", "cell": {"a": 8.032, "b": 9.266, "c": 9.768, "alpha": 110.12, "beta": 113.02, "gamma": 94.67}, "sites": [["C", "1a", 0, 0, 0], ["C", "1a", 0.0027, 0.1967, 0.2351], ["C", "1a", 0.1286, 0.4846, 0.999], ["C", "1a", 0.1503, 0.5388, 0.155], ["C", "1a", 0.1768, 0.151, 0.2911], ["C", "1a", 0.1813, 0.0346, 0.1525], ["C", "1a", 0.2434, 0.3942, 0.9517], ["C", "1a", 0.2869, 0.5039, 0.2666], ["C", "1a", 0.3357, 0.9719, 0.159], ["C", "1a", 0.3441, 0.8664, 0.0094], ["C", "1a", 0.3794, 0.358, 0.0663], ["C", "1a", 0.4017, 0.4121, 0.2239], ["C", "1a", 0.5337, 0.9722, 0.6818], ["C", "1a", 0.5638, 0.0924, 0.8447], ["C", "1a", 0.635, 0.7978, 0.2931], ["C", "1a", 0.6465, 0.9589, 0.3509], ["C", "1a", 0.6608, 0.5191, 0.7506], ["C", "1a", 0.6724, 0.2551, 0.1094], ["C", "1a", 0.6864, 0.6112, 0.9052], ["C", "1a", 0.721, 0.1432, 0.0001], ["C", "1a", 0.7441, 0.5786, 0.6759], ["C", "1a", 0.7951, 0.7449, 0.3471], ["C", "1a", 0.8013, 0.7649, 0.9855], ["C", "1a", 0.8146, 0.0647, 0.4667], ["C", "1a", 0.8567, 0.733, 0.7556], ["C", "1a", 0.883, 0.8275, 0.9111], ["C", "1a", 0.8949, 0.1119, 0.0684], ["C", "1a", 0.9406, 0.3101, 0.3303], ["C", "1a", 0.9637, 0.8489, 0.4576], ["C", "1a", 0.9742, 0.0101, 0.5202], ["H", "1a", 0.0287, 0.0313, 0.9239], ["H", "1a", 0.0357, 0.5081, 0.9226], ["H", "1a", 0.0706, 0.8121, 0.4907], ["H", "1a", 0.0731, 0.5987, 0.185], ["H", "1a", 0.0881, 0.0818, 0.598], ["H", "1a", 0.1534, 0.3676, 0.5152], ["H", "1a", 0.2288, 0.3591, 0.8453], ["H", "1a", 0.2763, 0.76, 0.9746], ["H", "1a", 0.2894, 0.9028, 0.9248], ["H", "1a", 0.3035, 0.5423, 0.3737], ["H", "1a", 0.4226, 0.9754, 0.5974], ["H", "1a", 0.472, 0.8682, 0.0321], ["H", "1a", 0.4812, 0.0963, 0.3828], ["H", "1a", 0.4925, 0.3876, 0.3009], ["H", "1a", 0.5202, 0.8681, 0.6812], ["H", "1a", 0.5207, 0.7255, 0.2185], ["H", "1a", 0.5864, 0.4158, 0.6964], ["H", "1a", 0.6283, 0.5717, 0.9552], ["H", "1a", 0.639, 0.9966, 0.6628], ["H", "1a", 0.7253, 0.5153, 0.5712], ["H", "1a", 0.7872, 0.6365, 0.3072], ["H", "1a", 0.8216, 0.1728, 0.5092], ["H", "1a", 0.8231, 0.8265, 0.0916], ["H", "1a", 0.9138, 0.7724, 0.7048], ["O", "1a", 0.0545, 0.3942, 0.4911], ["O", "1a", 0.3009, 0.2123, 0.4389], ["N", "1a", 0.4325, 0.1662, 0.8562], ["N", "1a", 0.4844, 0.0185, 0.305], ["N", "1a", 0.4963, 0.2642, 0.0191], ["N", "1a", 0.7747, 0.3409, 0.2716]]}}, "values": {"formation_energy_eV_per_atom": -0.06, "energy_above_hull_meV_per_atom": 189, "cohesive_energy_eV_per_atom": 5.26, "band_gap_eV": 2.49, "gap_is_direct": false, "least_direct_gap_eV": 2.51, "density_g_per_cm3": 1.38, "volume_Å3_per_atom": 9.46, "magnetic_order": "none", "covalent_groups_of_non_metals_per_formula_unit": {"C30H24N4O2": 1}, "dimensions_of_bonding": 0, "is_polar": true, "nearest_neighbours_Å": {"H–O": 0.99, "H–N": 1.03, "C–H": 1.08, "C–O": 1.26, "C–N": 1.32, "C–C": 1.38}, "neighbours": {"C1": "1 H at 1.10 Å and 3 C (2 at 1.52 and 1 at 1.53 Å)", "C2, C20, C26 and C27": "3 C at 1.38 to 1.52 Å", "C3, C4, C7, C8, C12, C15, C17, C19, C21, C22, C23, C24, C25, C29 and C30": "1 H at 1.08 to 1.09 Å and 2 C at 1.39 to 1.40 Å (C–C–C 119 to 121°)", "C5": "1 O at 1.26 Å and 2 C at 1.43 and 1.44 Å", "C6": "3 C (1 at 1.38, 1 at 1.43 and 1 at 1.53 Å)", "C9, C11, C14 and C16": "1 N at 1.32 to 1.41 Å and 2 C at 1.38 to 1.49 Å", "C10 and C13": "3 H at 1.09 to 1.10 Å and 1 C at 1.48 to 1.49 Å", "C18": "2 N at 1.34 and 1.37 Å and 1 C at 1.42 Å", "C28": "1 N at 1.32 Å, 1 O at 1.34 Å and 1 C at 1.41 Å", "H1, H2, H3, H4, H5, H7, H8, H9, H10, H11, H12, H14, H15, H16, H17, H18, H19, H20, H21, H22, H23 and H24": "1 C at 1.08 to 1.10 Å", "H6": "1 O at 0.99 Å, facing 1 O at 1.83 Å (O–H···O 150°)", "H13": "1 N at 1.03 Å, facing 1 O at 1.81 Å (N–H···O 142°)", "O1": "1 H at 0.99 Å and 1 C at 1.34 Å", "O2": "1 C at 1.26 Å", "N1": "1 C at 1.32 Å and 1 N at 1.38 Å (C–N–N 107°)", "N2": "1 H at 1.03 Å and 2 C at 1.35 and 1.40 Å (C–N–C 129°)", "N3": "2 C at 1.37 and 1.41 Å and 1 N at 1.38 Å", "N4": "2 C at 1.32 and 1.34 Å (114° apart)"}, "lowest_mixture_of_other_formulas": [{"formula": "C", "share_of_atoms": 0.467}, {"formula": "NH3·H2O", "space_group": "Pbca", "share_of_atoms": 0.233, "formation_energy_eV_per_atom": -0.675}, {"formula": "CH4", "space_group": "I-43m", "share_of_atoms": 0.167, "formation_energy_eV_per_atom": -0.258, "structure_is_from": "the Materials Project"}, {"formula": "NH3", "space_group": "P2_13", "share_of_atoms": 0.133, "formation_energy_eV_per_atom": -0.365, "structure_is_from": "the Materials Project"}], "energy_above_that_mixture_meV_per_atom": 189}, "measured": ["Measured at 298 K: a = 8.032 Å, b = 9.266 Å, c = 9.768 Å, α = 110.12°, β = 113.02° and γ = 94.67° (Tu et al., The Journal of organic chemistry, 2014; COD 4030132). The relaxed volume is 6.8% smaller. In the measured cell, the relaxed fractional coordinates put every atom but H within 0.18 Å of its measured place, and every H within 0.36 Å. A measured place of H is often rough, above all where it was found with X-rays, which hardly see H and put it too near the atom that it is bonded to."], "notes_on_the_results": {"notes": ["DFT reaches this structure both by itself and after a learned potential has taken the relaxation's first steps. No distortion of lower symmetry was looked for, except any that an order of spins or orbitals brings, so the crystal may be unstable against one.", "Its volume ends 7% smaller than in the measured structure from which it began. The calculation leaves out thermal and zero-point expansion.", "The strongest bonds, judged by their lengths, form separate C₃₀H₂₄O₂N₄ groups, and the shortest contact between those is H–H at 2.06 Å. Between atoms other than H it is C–C at 3.12 Å.", "No moments survive from a start with parallel spins.", "The band gap is indirect, from the zone-boundary point k = (0.5, 0, −0.5) to the zone-boundary point k = (0.5, 0, 0). The least direct gap lies at the zone-boundary point k = (0.5, 0, −0.5). Here k is in the reciprocal axes of the conventional cell."]}, "run_times": {"relaxation_and_ground_state": ["The learned potential PET-MAD, first guess at the structure, which DFT may not use (60 atoms): 38 s on 4 vCPUs (Intel Xeon).", "r²SCAN+rVV10 single point, 2 runs (60 atoms, spin-polarised): 28 s (18 k-points) and 50 s (3×3×3 k-mesh) on 16 vCPUs (Intel Xeon).", "r²SCAN+rVV10 relaxation, 4 runs (60 atoms): from 29 s (3×3×3 k-mesh, 2 steps) to 2.0 min (80 k-points, 2 steps) on 16 vCPUs, summing to 4.2 min.", "r²SCAN+rVV10 single point with band energies, 3 runs (60 atoms, 3×3×3 k-mesh): from 36 s (bands at 30 k-points) to 74 s (bands at 108 k-points) on 16 vCPUs (Intel Xeon), summing to 2.8 min.", "Together these used 2.3 vCPU-hours."]}}